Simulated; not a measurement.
{"formula": "Ca2VN3", "space_group": "C2/c", "property": "Bader charges", "method": {"name": "r²SCAN, with Bader's analysis of the density", "program": "our DFT code", "known_error": "In our tests on over 100 crystals, our DFT code's and VASP's mean charges of an element differed by 0.01 e in the median, and by about 0.3 e at most, in perchlorates, where our DFT code's match a calculation with all the electrons."}, "notes": ["Sites are numbered by element in the order of the structure's list, and are given only where an element's atoms differ by 0.05 e or more.", "A Bader charge is not an oxidation state: in a salt it's usually smaller, and in an alloy it also counts how the atoms share the space.", "Our own script averages the atoms' charges, and gives any maximum of the density on a bond between two like atoms of a non-metal or metalloid to those atoms.", "The remaining notes are on the crystal's structure and ground state.", "The gap in r²SCAN is typically 20 to 30% too narrow, by our tests."], "structure": {"cell": {"a": 5.579, "b": 10.386, "c": 11.581, "beta": 92.18}, "sites": [["Ca", "8f", 0.2287, 0.1127, 0.4229], ["Ca", "8f", 0.2409, 0.2029, 0.8526], ["V", "8f", 0.2338, 0.4999, 0.8378], ["N", "4e", 0, 0.0061, 0.25], ["N", "4e", 0, 0.5879, 0.25], ["N", "8f", 0.1777, 0.3371, 0.371], ["N", "8f", 0.2163, 0.0924, 0.0381]], "relaxed_in": "r²SCAN", "starting_structure": "a measured one from the Crystallography Open Database"}, "values": {"mean_charges_e": {"Ca": 1.5, "V": 1.88, "N": -1.62}, "charges_of_unlike_sites_e": {"N1": -1.63, "N2": -1.64, "N3": -1.65, "N4": -1.58}, "mean_basin_volumes_Å3": {"Ca": 12.6, "V": 7.8, "N": 17.0}}, "ground_state": {"method": "r²SCAN", "program": "our DFT code", "energy_above_hull_meV_per_atom": 0, "magnetic_order": "none"}, "run_times": {"this_property": ["Our DFT code, r²SCAN single point with Bader charges (24 atoms, 147 k-points): 14 s on 16 vCPUs (AMD EPYC)."]}}